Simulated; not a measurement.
{"formula": "CsB3O5", "space_group": "P2_12_12_1", "property": "relaxed structure and ground state", "method": {"name": "r²SCAN", "program": "VASP 6.6.1", "in_general": "The crystal is relaxed with density functional theory in VASP, a plane-wave PAW code, using r²SCAN, a meta-GGA functional, with spin. DFT starts from a learned potential's guess (PET-MAD or PET-OMat) where that lies near the starting structure, and from the starting structure too where the guess goes far. A few collinear magnetic orders are tried wherever a moment survives, and the relaxation keeps the starting symmetry unless such an order lowers it. All this is at 0 K, for perfectly ordered crystals, without zero-point energy, spin–orbit coupling, a Hubbard U or long-range dispersion forces. VASP gives the energies, forces and stresses, and our own optimiser moves the atoms and the cell, with the stress corrected for the finite cutoff."}, "values": {"volume_Å3_per_atom": 13.63, "density_g_per_cm3": 3.32, "formation_energy_eV_per_atom": -2.585, "cohesive_energy_eV_per_atom": 6.27, "band_gap_eV": 6.1, "least_direct_gap_eV": 6.1, "magnetic_order": "none"}, "structure": {"cell": {"a": 6.222, "b": 8.524, "c": 9.254}, "sites": [["Cs", "4a", 0.0175, 0.2417, 0.1314], ["B", "4a", 0.0284, 0.925, 0.8052], ["B", "4a", 0.0731, 0.1481, 0.6463], ["B", "4a", 0.2354, 0.6293, 0.0315], ["O", "4a", 0.038, 0.771, 0.7697], ["O", "4a", 0.0844, 0.5644, 0.9451], ["O", "4a", 0.1271, 0.4782, 0.5982], ["O", "4a", 0.1661, 0.0302, 0.7433], ["O", "4a", 0.2484, 0.2151, 0.5595]], "relaxed_in": "r²SCAN", "starting_structure": "a measured one from the Crystallography Open Database", "before_relaxation": {"space_group": "P2_12_12_1", "cell": {"a": 6.213, "b": 8.521, "c": 9.17}, "sites": [["Cs", "4a", 0.0196, 0.2412, 0.1293], ["B", "4a", 0.0288, 0.9247, 0.8051], ["B", "4a", 0.0755, 0.149, 0.6477], ["B", "4a", 0.2342, 0.629, 0.0306], ["O", "4a", 0.0376, 0.772, 0.7672], ["O", "4a", 0.0857, 0.5656, 0.9435], ["O", "4a", 0.127, 0.4786, 0.5974], ["O", "4a", 0.1679, 0.0306, 0.7449], ["O", "4a", 0.248, 0.2147, 0.5589]]}}, "measured": ["Measured at an unlisted temperature: a = 6.213 Å, b = 8.521 Å and c = 9.170 Å (Krogh-Moe, Acta Crystallographica B, 1974; COD 2105428). The relaxed volume is 1.1% larger. In the measured cell, the relaxed fractional coordinates put every atom within 0.03 Å of its measured place."], "notes_on_the_results": {"notes": ["Relaxed CsB₃O₅: space group P2_12_12_1, 36 atoms in the primitive cell, 13.63 Å³ per atom, 3.32 g/cm³", "Neighbours: Cs has 10 O at 3.05 to 3.82 Å [1 more O at 3.96 Å]. B1 and B3 have 3 O at 1.35 to 1.40 Å. B2 has 4 O (2 at 1.47 and 2 at 1.48 Å). O1 has 2 B at 1.35 and 1.48 Å (123° apart) and 3 Cs (1 at 3.05, 1 at 3.69 and 1 at 3.74 Å). O2 has 2 B at 1.35 and 1.48 Å (127° apart) and 2 Cs at 3.27 and 3.82 Å. O3 and O4 have 2 B at 1.37 to 1.47 Å (117 to 120° apart) and 2 Cs at 3.15 to 3.27 Å. O5 has 2 B at 1.36 and 1.47 Å (123° apart) and 1 Cs at 3.33 Å. The shortest Cs–B distance is 3.55 Å and Cs–Cs 3.95 Å.", "Formation energy: −2.585 eV per atom, from bcc Cs (space group Im-3m), α-rhombohedral B (space group R-3m) and O₂ molecules.", "Magnetism: no moments survive from a start with parallel spins.", "Band gap (r²SCAN): 6.10 eV, direct, at Γ."]}, "run_times": {"this_calculation": ["The learned potential PET-MAD, first guess at the structure, which DFT may not use (36 atoms): 16 s on 4 vCPUs (Intel Xeon).", "VASP, r²SCAN single point (36 atoms, 12 k-points, spin-polarised, light settings): 12 min on 4 vCPUs (AMD EPYC).", "VASP, r²SCAN single point (36 atoms, 54 k-points): 3.1 min on 16 vCPUs (Intel Xeon).", "The learned potential PET-OMat, finite-difference Hessian to precondition DFT's relaxation (36 atoms): 14 s on 4 vCPUs (Intel Xeon).", "VASP, r²SCAN relaxation (36 atoms, 12 k-points, 3 steps): 4.5 min on 16 vCPUs (Intel Xeon).", "VASP, r²SCAN single point with band energies (36 atoms, 24 k-points, bands at 68 k-points): 9.7 min on 16 vCPUs (Intel Xeon).", "Together these used 5.5 vCPU-hours."]}}